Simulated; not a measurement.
{"what": "The passage of one Mo atom through monolayer h-BN with a four-atom hole (one N and its three neighbours).", "series": ["Metals through monolayer h-BN with a four-atom hole (one N and its three neighbours) (the metal changes)", "Mo through openings in monolayer h-BN (the opening changes)"], "method": "Plane-wave PAW DFT in our DFT code, with a smooth cutoff about 510 eV, Gaussian smearing of 0.01 eV, a dipole correction and a search for lower electronic states at each minimum and top. Structures, and every value that names no other method, are from r²SCAN+rVV10 on Γ alone, at its own lattice constant. The values of HSE06+rVV10, rev-vdW-DF2, RPBE are single points at those structures, and not their own minima or saddles. HSE06's rVV10 has our DFT code's own fitted damping. RPBE has no dispersion. The periodic cell is neutral, with one guest, and the sheet free-standing, with no substrate, metal film or field. Energies are static, with no zero-point or thermal terms, and with collinear spin and no spin–orbit coupling.", "search": "The learned potential PET-MAD-S 1.6 proposed the structures: it dropped the atom on up to ten spots of each face (or of one, where they're alike) and put it at 16 random places in the sheet, all within 3.1 Å of the defect's middle. The minima and tops given here were then relaxed in r²SCAN+rVV10, with every atom free and the cell fixed, the tops by a climbing elastic band. The atom was also dropped into the widest channel in r²SCAN+rVV10 itself. The path is the lowest over all those hops, which may be joined through copies by symmetry. Hops that looked far lower than the highest weren't climbed. No path was tried on which the atom stays behind in place of one of the sheet's, so a lower route may exist.", "lab_check": "The barriers are unchecked, as we found no measured one for a metal's passage through a known opening. Against related measurements, mostly on supported sheets or bulk crystals, r²SCAN+rVV10 missed two of our marks. Taking a top under the free atom's energy plus 0.3 eV as passable, it gave 4 of 5 reported outcomes (3 of them inferred with DFT's help), but not the only one that was blocked, Au at bilayer silica. For K on graphene it gave a binding 46% (0.46 eV) stronger, and a height just over 7% lower, than those on graphite, against marks of 25% and 7%. It met our marks on 6 bond lengths in graphene's holes (1.2% off on average; 4 are EXAFS fits of N-doped carbon powders) and on adatoms' sites and magnetism (5 of 6 right, but not Co's site).", "known_errors": "The search can miss a lower path or minimum. A second one, with other random starts and twice the effort, moved 5 of 58 random cases' barriers by over 0.1 eV: one down by 0.4 eV (53%), and four up by 8 to 14%. Another learned potential led DFT to a barrier over 0.1 eV lower in 2 of 27 (by 4 to 5%), and to such a deeper minimum in 1 of 28 (by 7% of its binding). Cells about twice as large moved 10 barriers by 0.05 eV on average (1.5% of their mean, but 45% of the smallest), and their binding energies by up to 7%, though the cases that depend most on the k-mesh weren't among them. In 4 cases VASP, on the same structures, differed by up to 0.02 eV in the barrier (at most 8%) and up to 0.13 eV in the binding energy (29% of that one).", "definitions": "A minimum counts if the guest has pulled none of the sheet's atoms from its place and lies within 3.9 Å of the defect's axis, or else only where no other was found. A landing is the lowest such one that an atom dropped from that side relaxed into, which can lie within the sheet, or at which the proposed paths stopped at over 0.5 Å from the middle on that side, if the way from there has the same top. A barrier is the path's top over that landing, so it leaves out the energy to get away again afterwards. The binding energy is the free atom's and the empty sheet's, less that of the deepest minimum that counts, which needn't lie on the path. A height is over the sheet's middle plane, as that lies about the atom. The solid metal is bcc Mo.", "empty_sheet": {"cell": "B33N35", "unstrained_lattice_constant_A": 2.499, "faces_are_alike": true, "widest_straight_channel_radius_to_the_nuclei_A": 2.3, "buckling_A": 0.0, "cell_moment_muB": {"r²SCAN+rVV10": 0.0, "HSE06+rVV10": 0.0, "rev-vdW-DF2": 0.0, "RPBE": 0.0}, "highest_filled_and_lowest_empty_level_from_the_upper_vacuum_eV": {"r²SCAN+rVV10": [-5.93, -3.62], "HSE06+rVV10": [-6.51, -3.04]}, "about": "This is the lowest form that was found from starts near the plain cut. One whose atoms have hopped to other sites could be lower.", "largest_move_as_the_opening_relaxed_A": 0.48}, "free_atom_moment_muB": {"r²SCAN+rVV10": 6.0, "HSE06+rVV10": 6.0, "rev-vdW-DF2": 6.0, "RPBE": 6.0}, "outcome": "From above the atom relaxes as far as it does from below, so no barrier was found on the way in. What holds it back is the depth of its minimum. In r²SCAN+rVV10 the opening holds the atom 9.7 eV more tightly than the perfect sheet does, so getting away costs more than passing.", "energies": {"barrier_from_above_eV": {"r²SCAN+rVV10": 0.0}, "binding_energy_eV": {"r²SCAN+rVV10": 9.9, "HSE06+rVV10": 9.66, "rev-vdW-DF2": 9.66, "RPBE": 8.34}, "deepest_minimum_over_the_solid_metal_eV": {"r²SCAN+rVV10": -3.91}, "deepest_minimum_over_an_adatom_on_the_perfect_sheet_eV": {"r²SCAN+rVV10": -9.65, "HSE06+rVV10": -9.43, "rev-vdW-DF2": -9.4, "RPBE": -8.47}}, "agreement": {"binding_energy": "The 4 functionals span 1.56 eV (16% of r²SCAN+rVV10's value), and agree on the sign."}, "landing_from_above": {"height_A": 0.02, "nearest_neighbours_A": {"N": [2.03, 2.04, 2.32, 2.33], "B": [2.51]}, "guest_hirshfeld_moment_muB": 2.09, "guest_bader_charge_e": 1.82, "largest_move_of_a_sheet_atom_A": 0.66, "cell_moment_muB": {"r²SCAN+rVV10": 2.0, "HSE06+rVV10": 2.0, "rev-vdW-DF2": 2.0, "RPBE": 2.0}, "highest_filled_and_lowest_empty_level_from_the_upper_vacuum_eV": {"r²SCAN+rVV10": [-5.74, -5.01], "HSE06+rVV10": [-6.48, -4.72]}}, "structures": {"about": "Cartesian positions in Å, from r²SCAN+rVV10, of the guest and of 24 of the sheet's atoms about its way.", "cell": [[14.996, 0.0, 0.0], [-7.498, 12.987, 0.0], [0.0, 0.0, 14.0]], "empty": ["B -2.51 2.80 0.00", "N -1.40 1.83 0.00", "B 1.17 -3.57 0.00", "N 0.89 -2.13 0.00", "N 2.29 0.29 0.00", "B 0.00 2.41 0.00", "N 1.40 1.83 0.00", "N 0.00 4.07 0.00", "B 2.09 -1.20 0.00", "N 3.52 -2.03 0.00", "B 3.68 0.77 0.00", "B 2.51 2.80 0.00", "N 3.78 2.18 0.00", "N -4.93 0.02 0.00", "N -2.45 -4.28 0.00", "B -4.88 -1.41 0.00", "N -3.52 -2.03 0.00", "B -3.68 0.77 0.00", "N -2.29 0.29 0.00", "N -3.78 2.18 0.00", "B -1.17 -3.57 0.00", "N 0.00 -4.37 0.00", "B -2.09 -1.20 0.00", "N -0.89 -2.12 0.00"], "landing_from_above": ["Mo -0.48 -0.27 0.01", "B -2.39 2.75 0.06", "N -1.12 1.96 0.06", "B 1.19 -3.44 -0.05", "N 1.14 -1.95 -0.03", "N 2.54 0.11 0.30", "B 0.06 2.75 -0.06", "N 1.36 2.15 -0.29", "N 0.04 4.24 -0.06", "B 2.41 -1.33 0.07", "N 3.69 -2.09 0.09", "B 3.78 0.79 0.13", "B 2.57 2.87 -0.13", "N 3.83 2.21 -0.01", "N -5.00 -0.03 0.06", "N -2.52 -4.31 -0.09", "B -5.07 -1.47 0.02", "N -3.87 -2.24 -0.03", "B -3.71 0.67 0.05", "N -2.51 -0.13 0.02", "N -3.69 2.11 0.07", "B -1.27 -3.55 -0.08", "N -0.02 -4.25 -0.07", "B -2.66 -1.54 -0.03", "N -1.37 -2.11 -0.08"]}, "run_times": ["relaxation with r²SCAN+rVV10 in our DFT code (2 atoms): 4 s on 8 vCPUs (AMD EPYC).", "starting structures, relaxed by the learned potential PET-MAD-S 1.6 (68 atoms): 63 s on 4 vCPUs (AMD EPYC).", "r²SCAN+rVV10 relaxations in our DFT code, with searches for lower electronic states, 22 runs (68 to 69 atoms): 26 to 520 s each on 16 vCPUs (AMD EPYC).", "a search for resting places and paths, by the learned potential PET-MAD-S 1.6 (69 atoms): 126 s on 8 vCPUs (Intel Xeon).", "single points in our DFT code, with searches for lower electronic states, by r²SCAN+rVV10, rev-vdW-DF2, RPBE, 3 runs (1 to 69 atoms): 44 to 161 s each on 16 vCPUs (AMD EPYC).", "HSE06+rVV10 single point in our DFT code, started from r²SCAN+rVV10's, with searches for lower electronic states, 3 runs (1 to 69 atoms): 12 to 29 s each on one H200.", "r²SCAN+rVV10 relaxation of the solid metal in our DFT code (1 atoms): 9 s on 8 vCPUs (AMD EPYC)."]}